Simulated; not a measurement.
{"formula": "PdGeS3", "space_group": "C2/m", "property": "point defect", "of": {"defect": "Pd on Ge's site"}, "method": {"name": "r²SCAN+rVV10 supercell at one k-point, searched from several starting structures in PBEsol, corrected for its size, and set against HSE06's band edges", "program": "VASP 6.6.1, with our DFT code for the band edges and the permittivity, and pydefect 0.10.1 for the correction", "known_error": "This sort of defect wasn't checked systematically, but donors' levels deeper than 0.1 eV were 0.4 eV from measured ones on average, and anion vacancies' 0.6 eV; formation energies were 0.5 eV off for Schottky and Frenkel pairs, nearly all in halides, and a like calculation of neutral oxygen vacancies was 0.8 eV off."}, "notes": ["Charges from +2 to −4 were calculated, in a supercell of 50 atoms whose images lie 9.9 Å apart. There, at one mean-value k-point, away from Γ, VASP relaxed 22 defect structures with PBEsol, and then, with r²SCAN+rVV10, the best at each charge that the defect held. A relaxation stops, often at its first step in the second functional, once it is predicted to gain under 4 meV more in the first or 8 meV in the second, and that gain is counted. One that runs out of steps may have up to 50 meV left. The size correction (after Kumagai and Oba) uses a static permittivity of 5.9 to 11.2 by axis.", "The remaining notes are on the crystal's structure and ground state.", "The gap in r²SCAN+rVV10 is typically 20 to 30% too narrow, by our tests."], "caution": "Some of these results are doubtful; see the notes after them.", "structure": {"cell": {"a": 14.185, "b": 3.462, "c": 9.102, "beta": 106.76}, "sites": [["Pd", "4i", 0.1137, 0, 0.4724], ["Ge", "4i", 0.4145, 0, 0.1917], ["S", "4i", 0.1289, 0, 0.9679], ["S", "4i", 0.3227, 0, 0.3543], ["S", "4i", 0.4221, 0, 0.7073]], "relaxed_in": "r²SCAN+rVV10", "starting_structure": "a calculated one from the Materials Project"}, "values": {"host_band_gap_eV": 2.23, "stable_charges": [1, 0, -1, -2], "transition_levels": [{"charges": "+1/0", "above_valence_band_eV": 0.45, "below_conduction_band_eV": 1.78}, {"charges": "0/-1", "above_valence_band_eV": 1.13, "below_conduction_band_eV": 1.09}, {"charges": "-1/-2", "above_valence_band_eV": 1.94, "below_conduction_band_eV": 0.29}], "formation_energy_with_fermi_level_at_valence_band_top_eV": {"+2": 1.87, "+1": 1.84, "0": 2.29, "-1": 3.42, "-2": 5.36, "-3": 8.31}, "formation_energy_with_fermi_level_in_mid_gap_eV": 2.29, "growth_for_these_energies": {"favours_the_defect": "most", "chemical_potentials_from_elements_at_0_K_eV": {"Pd": -0.85, "Ge": -1.03}, "in_equilibrium_with": ["solid PdS from the Materials Project", "solid PdS₂ from the Materials Project"]}, "opposite_growth": {"chemical_potentials_from_elements_at_0_K_eV": {"Pd": -0.64, "Ge": -0.59}, "in_equilibrium_with": ["solid GeS₂ from the Materials Project", "solid PdGeS (structure by analogy)"], "adds_to_formation_energy_eV": 0.23}, "unpaired_electrons": {"+1": 1, "0": 0, "-1": 1, "-2": 0}, "capture_of_a_carrier": {"charge_before": -1, "captures": "hole", "zero_phonon_line_eV": 1.13, "relaxation_energy_eV": 0.2, "mean_phonon_energy_meV": 26, "huang_rhys_factor": 7.6, "classical_barrier_to_nonradiative_capture_eV": 1.11, "emission_peak_if_radiative_eV": 0.94, "emission_width_at_300_K_eV": 0.25}}, "ground_state": {"method": "r²SCAN+rVV10", "program": "our DFT code", "energy_above_hull_meV_per_atom": 0, "magnetic_order": "none"}, "notes_on_the_results": {"notes": ["Aligned by the mean electrostatic potential, HSE06's valence-band top lies 0.54 eV below r²SCAN+rVV10's, and its conduction-band bottom 0.36 eV above r²SCAN+rVV10's, whose gap is 1.32 eV with the supercell's settings. Unless it is said below, a deep level stays put while those edges move, so its depth changes by that edge's shift.", "At a charge of −2, it has 4 S at 2.22 to 2.42 Å, where Ge had 4 S at 2.23 Å. At a charge of −1, with one unpaired electron and 71% of the atoms' spin on one Pd and one S, it has 4 S at 2.23 to 2.40 Å, where Ge had 4 S at 2.23 Å, and lies 0.3 Å off the site. At a charge of 0, it has 4 S at 2.23 to 2.34 Å, where Ge had 4 S at 2.23 Å, and lies 0.3 Å off the site. At a charge of +1, with one unpaired electron and 75% of the atoms' spin on one Pd and two S, it has 4 S at 2.26 to 2.34 Å, where Ge had 4 S at 2.23 Å, and lies 0.4 Å off the site.", "At a charge of −1 the defect can capture a hole from the valence-band top, which frees 1.13 eV. The atoms then move, by 3.1 amu^½ Å in mass-weighted distance, and give 0.20 eV to phonons, so the emission peaks at 0.94 eV. Of that relaxation, 0.03 eV is the correction for the cell's size, mostly for the ions' polarisation beyond it. The motion and its forces are only those within the cell. By the forces that set off that motion, the phonons' mean energy is 26 meV, and so the Huang–Rhys factor is 7.6. That makes the band 0.17 eV wide at half its height in the cold, and 0.25 eV at 300 K. The two states' parabolas cross 1.1 eV up, which is the classical barrier to capture without light. Any error in HSE06's gap passes into these energies. Stiff modes rule the phonons' mean energy, so the Huang–Rhys factor is a lower bound. In our tests in GaN, this method's emission peaks were 0.15 to 0.9 eV too low.", "Where Pd has a partly filled d or f shell, its levels are less sure, since r²SCAN misplaces such a shell. That near the conduction-band bottom, and at so high a charge, (−1/−2) may not lie in the gap at all, given the error of the correction for the cell's size.", "These numbers aren't settled, and are only for information. With the Fermi level at the valence-band top, the formation energy came out at 11.57 eV at a charge of −4.", "At a charge of +2 and −3, where it isn't stable, the last carriers may be the band's own, which only so small a cell holds near the defect. The size correction reaches 1.7 eV, so the energy at a charge of −3 is less sure. The level (+1/0) lies inside r²SCAN's own valence band, and would leave the gap if it moved with that edge to HSE06's. The level (−1/−2) lies inside r²SCAN's own conduction band, and would leave the gap if it moved with that edge to HSE06's. Only the nearest neighbours are listed, so longer bonds may be left out."]}, "run_times": {"this_property": ["Our DFT code, r²SCAN single point, 2 runs (10 atoms): 12 s (60 k-points) and 22 s (225 k-points) on 4 vCPUs (AMD EPYC).", "Our DFT code, r²SCAN single point with band energies (10 atoms, 60 k-points, bands at 104 k-points): 7 s on 16 vCPUs (AMD EPYC).", "Our DFT code, r²SCAN single point with band energies, 3 runs (10 atoms): from 9 s (96 k-points, bands at 4 k-points) to 12 s (60 k-points, bands at 52 k-points) on 4 vCPUs (AMD EPYC), summing to 33 s.", "Our DFT code, HSE06 single point with band energies (10 atoms, 81 k-points, bands at 5 k-points): 1.8 min on 16 vCPUs (AMD EPYC).", "Our DFT code, r²SCAN DFPT Γ-point phonons, permittivity and Born charges with their ground state (10 atoms, 81 k-points, 192-point k-mesh for the density and further k-points of its own for the field's response): 65 s on 16 vCPUs (AMD EPYC).", "pydefect, finite-size charge corrections, 25 runs: 2 to 4 s each on 4 vCPUs, summing to 73 s.", "Its runs, timed or not, include those on the perfect crystal, and any on an element, but not those behind its hull of competing phases."]}}